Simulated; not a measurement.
{"formula": "HfTaMn4", "space_group": "P-6m2", "property": "electric field gradients and quadrupole couplings", "method": {"name": "r²SCAN", "program": "dft", "known_error": "In our tests on 74 crystals, none a known magnet or with a U, 83 quadrupole couplings lay typically 10% from the measured ones, but small ones can be far off, and in four salts with nearly degenerate d orbitals Fe's Mössbauer splittings were mostly 1.6 to 3 times too large."}, "notes": ["The gradients are for atoms at rest. Vzz is the tensor's principal value of largest size. A coupling is the size of eQVzz/h, for the isotope's tabulated quadrupole moment Q (Stone, IAEA, INDC(NDS)-0833, 2021). A site's number counts its element's sites in the structure's order.", "Spin–orbit coupling is left out, which can move the gradients at and beside Hf and Ta. In our tests it moved some heavy elements' by next to nothing, and Bi's in Bi₂Se₃ by over half.", "The remaining notes are on the crystal's structure and ground state.", "A non-collinear magnetic order, of which none was calculated, may be lower.", "r²SCAN can give a metal moments that are too large, or that the real one lacks, and can choose the wrong order."], "caution": "Some of these results are doubtful; see the notes after them.", "structure": {"cell": {"a": 5.065, "c": 8.105}, "sites": [["Hf", "2g", 0, 0, 0.1862], ["Ta", "2h", "1/3", "2/3", 0.3251], ["Mn", "2i", "2/3", "1/3", 0.2508], ["Mn", "3j", 0.4948, 0.5052, 0], ["Mn", "3k", 0.8369, 0.1631, 0.5]], "relaxed_in": "r²SCAN", "starting_structure": "a calculated one, made by putting other elements into a structure from the Materials Project or the Crystallography Open Database and relaxing it with the learned potential PET-OMat"}, "values": {"sites": {"Hf": {"Vzz_1e21_V_per_m2": -4.54, "asymmetry": 0.37, "isotope": "177Hf", "quadrupole_coupling_size_MHz": 370, "highest_NQR_line_MHz": 78.2}, "Ta": {"Vzz_1e21_V_per_m2": -11.3, "asymmetry": 0.28, "isotope": "181Ta", "quadrupole_coupling_size_MHz": 867, "highest_NQR_line_MHz": 184}, "Mn1": {"Vzz_1e21_V_per_m2": -2.6, "asymmetry": 0.32, "Vzz_axis": "along c", "isotope": "55Mn", "quadrupole_coupling_size_MHz": 20.7, "highest_NQR_line_MHz": 6.1}, "Mn2": {"Vzz_1e21_V_per_m2": 0.63, "asymmetry": 0.59, "Vzz_axis": "at right angles to c", "isotope": "55Mn", "quadrupole_coupling_size_MHz": 5.0, "highest_NQR_line_MHz": 1.41}, "Mn3": {"Vzz_1e21_V_per_m2": 1.03, "asymmetry": 0.31, "isotope": "55Mn", "quadrupole_coupling_size_MHz": 8.25, "highest_NQR_line_MHz": 2.43}}}, "ground_state": {"method": "r²SCAN", "program": "dft", "energy_above_hull_meV_per_atom": 2, "magnetic_order": "antiferromagnetic"}, "notes_on_the_results": {"notes": ["By Löwdin's projections, Mn1's d orbitals hold 5.68 electrons, and dxy + dx²−y² − (dxz + dyz)/2 − dz² is −0.03, with z along the axis of Vzz; Mn2's d orbitals hold 5.71 electrons, and dxy + dx²−y² − (dxz + dyz)/2 − dz² is −0.04, with z along the axis of Vzz; Mn3's d orbitals hold 5.70 electrons, and dxy + dx²−y² − (dxz + dyz)/2 − dz² is +0.05, with z along the axis of Vzz. These counts move charge from anions to cations, so they compare only between sites with like neighbours, and to about 0.03 electron. A positive imbalance makes Vzz more positive, but uneven p orbitals, which aren't counted, often outweigh it.", "At Hf and Ta, a coarser mesh of k-points may change the gradient by up to a quarter, or by 0.04 × 10²¹ V/m² where it is small.", "The gradients are those of the magnetic state, whose order, uneven filling of the orbitals or slight distortion can give a site a gradient or an asymmetry that the structure's symmetry forbids. Where it makes a site's atoms differ, the largest is given. Vzz runs from +0.31 to +0.63 at Mn2 and from −0.81 to +1.03 at Mn3. An NQR line leaves out the hyperfine field of that order, which would split it.", "The remaining notes are on the crystal's structure and ground state.", "In its magnetic order, a distortion strains the crystal by up to 1.2% and shifts atoms by up to 0.06 Å, which is averaged out in the structure that is given."]}, "run_times": {"this_property": ["r²SCAN single point with electric field gradients, 2 runs (24 atoms, spin-polarised): 2.1 min (240 k-points) and 5.3 min (540 k-points) on 16 vCPUs (AMD EPYC).", "r²SCAN single point (24 atoms, 240 k-points, spin-polarised): 2.1 min on 16 vCPUs (AMD EPYC).", "Together these used 2.5 vCPU-hours."]}}